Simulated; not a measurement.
{"reaction": "Si(OMe)3(iPr-amd) → Si(OMe)3 + iPr-amd", "what": "Loss of iPr-amd from (N,N'-diisopropylacetamidinato)trimethoxysilane as a radical, in the gas", "ligands": {"OMe": "methoxo", "iPr-amd": "N,N'-diisopropylacetamidinato"}, "about": "Each species is calculated as one uncharged molecule in vacuum, in its lowest form found, whatever its form in a real solid, liquid or vapour. Molecules are chosen to fill series, and some have never been made.", "series": ["Loss of X from Si(OMe)3X as a radical, in the gas", "Loss of iPr-amd from Si(iPr-amd)Z3 as a radical, in the gas"], "method": {"program": "The DFT code, in Gaussian basis sets, with all electrons and scalar relativity (X2C).", "structures": "Shapes, conformers and spins were searched with the learned potential OrbMol-v2. The lowest few of each spin were then relaxed in PBE0-D3(BJ), which also gave the harmonic vibrations. That used x2c-TZVPPall on C and H, and the energies' basis on other atoms.", "energies": "Single points on those structures, each with a search for lower electronic states, in x2c-TZVPPall (quadruple zeta from K on) with added diffuse functions, and with no counterpoise correction. Open shells are unrestricted, and so is a singlet where that lowers it. Each species has the spin that is lowest in ωB97M-V, which is the main method. ωB97M(2) is a double hybrid.", "CCSD(T)": "On restricted Hartree–Fock orbitals, in x2c-TZVPPall, plus MP2's change on going to x2c-QZVPPall with added diffuse functions. Hf to Hg instead have cc-pwCVTZ-PP and cc-pwCVQZ-PP, with core potentials. The valence is correlated, with any shells just under it, and the rest is frozen. It isn't extrapolated to a complete basis.", "thermal_terms": "An ideal gas at 1 bar, of rigid rotors with PBE0-D3(BJ)'s unscaled harmonic vibrations. The entropy of modes under about 100 cm⁻¹ is damped by Grimme's formula. Only one conformer counts, so entropies and free energies of floppy molecules are rough. All the methods share these terms, and the spin–orbit shift.", "charges_and_bond_orders": "Intrinsic charges and spin populations come from the DFT code's own form of intrinsic atomic orbitals, and bond orders are Wiberg–Mayer indices in similar orbitals.", "spin_orbit_coupling": "Only degenerate radicals' first-order lowering is counted, from their PBE0 orbitals, or for a free atom from the DFT code's built-in PBE atom."}, "check_against_measurements": "This reaction counts as unchecked, as the check had too few cases like it. On 36 measured main-group bond enthalpies (nearly all to H, halogens or alkyls, and none of them to Ga or In), ωB97M-V is off by a mean of 10 kJ/mol (3.1%), and passes the marks that were set beforehand.", "check_of_the_search": "Of 139 random reactions that were searched again, with 2.5 times the effort and other random starts, 0 of 263 species and 2 of 32 saddles came out over 4 kJ/mol lower. The largest fall in a barrier was 41 kJ/mol (13%). The reaction enthalpies moved by a mean of 0.1 kJ/mol (0.04%). That leaves out 1 whose repeat hadn't ended.", "products_less_reactants": {"enthalpy_at_298_K_kJ_per_mol": {"ωB97M-V": 436.8, "PBE0-D3(BJ)": 405.4, "r²SCAN-D4": 388.2, "ωB97M(2)": 430.9, "CCSD(T)": 428.2}, "agreement": "The 5 values agree on its sign. They span 49 kJ/mol, or 11% of ωB97M-V's.", "its_parts_kJ_per_mol": {"ωB97M-V electronic energy": 450.6, "spin–orbit shift": 0.0, "PBE0-D3(BJ) zero-point energy": -16.7, "heating to 298 K": 2.9}, "PBE0-D3(BJ)_entropy_at_298_K_J_per_mol_K": 234, "ωB97M-V_Gibbs_energy_at_1_bar_kJ_per_mol": {"298 K": 367, "500 K": 320, "700 K": 274}, "D3(BJ)_dispersion's_part_of_PBE0's_value_kJ_per_mol": 37.0}, "the_broken_bond_in_PBE0-D3(BJ)": {"ligand": "iPr-amd", "binds": "by 1 of its 2 possible donor atoms", "distances_Å": {"Si–N": [1.758, 2.597]}, "sum_of_those_bonds'_orders": 0.83, "relaxed_force_constant_N_per_m": 342, "ligand's_intrinsic_charge_e": -0.35, "ligand's_Bader_charge_e": -0.76, "electronic_energy_to_part_the_unrelaxed_fragments_kJ_per_mol": 470, "their_relaxation_afterwards_kJ_per_mol": {"the rest": -11, "the ligand": -42}}, "ceilings_on_the_rate": {"method": "A rough ceiling, as no path was searched: the equilibrium constant, times the rate at which the two products would rejoin if every collision of hard spheres 5 Å across did so, and at most kT/h. A barrier to rejoining, a change of spin or the need to line up makes the real rate lower, perhaps by powers of ten. It's the forward rate alone, in the high-pressure limit, so a small molecule at a reactor's pressure can be far slower, and a surface far faster. The rates aren't checked against measurements, and an error of 10 kJ/mol changes one 8-fold at 300 °C. The methods share their entropies, whose error can be tenfold too, and isn't in the spread.", "200 °C": {"log10_of_the_rate_per_s": {"ωB97M-V": -26.3, "PBE0-D3(BJ)": -22.9, "r²SCAN-D4": -21.0, "ωB97M(2)": -25.7, "CCSD(T)": -25.4}, "spread_across_methods_in_powers_of_ten": 5.4, "in_ωB97M-V": {"set_by": "the products' parting", "ΔH_kJ_per_mol": 436, "log10_of_the_prefactor_of_exp(−ΔH/RT)_per_s": 21.8}}, "300 °C": {"log10_of_the_rate_per_s": {"ωB97M-V": -18.0, "PBE0-D3(BJ)": -15.1, "r²SCAN-D4": -13.5, "ωB97M(2)": -17.4, "CCSD(T)": -17.2}, "spread_across_methods_in_powers_of_ten": 4.4, "in_ωB97M-V": {"set_by": "the products' parting", "ΔH_kJ_per_mol": 435, "log10_of_the_prefactor_of_exp(−ΔH/RT)_per_s": 21.7}}, "400 °C": {"log10_of_the_rate_per_s": {"ωB97M-V": -12.1, "PBE0-D3(BJ)": -9.7, "r²SCAN-D4": -8.3, "ωB97M(2)": -11.6, "CCSD(T)": -11.4}, "spread_across_methods_in_powers_of_ten": 3.8, "in_ωB97M-V": {"set_by": "the products' parting", "ΔH_kJ_per_mol": 434, "log10_of_the_prefactor_of_exp(−ΔH/RT)_per_s": 21.5}}}, "species": [{"species": "Si(OMe)3(iPr-amd)", "name": "(N,N'-diisopropylacetamidinato)trimethoxysilane", "formula": "C11H26N2O3Si", "spin": "singlet", "starts_relaxed": {"by the learned potential": 48, "by DFT, until clearly higher": 4}, "in_PBE0-D3(BJ)": {"bonds_to_the_centre": [{"ligand": "OMe", "count": 2, "distances_Å": {"Si–O": 1.635}, "bond_order": 0.75, "relaxed_force_constant_N_per_m": 451, "ligand's_intrinsic_charge_e": -0.46}, {"ligand": "OMe", "count": 1, "distances_Å": {"Si–O": 1.622}, "bond_order": 0.79, "relaxed_force_constant_N_per_m": 487, "ligand's_intrinsic_charge_e": -0.44}, {"ligand": "iPr-amd", "count": 1, "binds": "by 1 of its 2 possible donor atoms", "distances_Å": {"Si–N": [1.758, 2.597]}, "sum_of_those_bonds'_orders": 0.83, "relaxed_force_constant_N_per_m": 342, "ligand's_intrinsic_charge_e": -0.35}], "angles_degrees": {"N–Si–O": [101, 115, 119], "O–Si–O": [104, 108, 109]}, "centre's_charge_e": {"intrinsic": 1.73, "Bader": 3.23}, "dipole_moment_D": 2.54, "highest_filled_level_eV": -6.27, "orbital_gap_eV": 5.96, "zero_point_energy_kJ_per_mol": 985.0, "entropy_at_298_K_J_per_mol_K": 660, "strongest_harmonic_infrared_bands_[cm⁻¹,km/mol]": [[1146, 286], [1161, 168], [1216, 217], [1440, 202], [1714, 393]], "atoms_Å": "Si 0.000 0.000 0.000; C 1.382 1.734 1.506; O 0.884 1.352 0.252; H 0.566 1.996 2.189; H 1.981 0.941 1.966; H 2.016 2.611 1.372; C -1.278 1.261 -2.045; O -0.726 0.116 -1.446; H -0.727 2.162 -1.767; H -1.228 1.133 -3.128; H -2.320 1.386 -1.747; C 1.965 -1.308 -1.235; O 1.036 -1.262 -0.178; H 2.574 -2.205 -1.115; H 2.624 -0.435 -1.226; H 1.458 -1.352 -2.203; C -2.053 3.814 0.693; C -2.723 2.591 1.299; C -4.135 2.415 0.756; N -1.919 1.428 1.011; C -1.838 0.417 1.788; C -2.603 0.219 3.062; N -0.932 -0.542 1.389; C -0.868 -1.860 2.029; C -1.204 -2.983 1.058; C 0.457 -2.086 2.742; H -2.002 3.720 -0.393; H -2.610 4.721 0.936; H -1.034 3.921 1.066; H -2.795 2.765 2.383; H -4.101 2.233 -0.321; H -4.736 3.309 0.934; H -4.634 1.565 1.223; H -3.138 1.125 3.332; H -1.943 -0.057 3.885; H -3.340 -0.579 2.947; H -1.646 -1.867 2.792; H -2.171 -2.803 0.584; H -0.448 -3.062 0.278; H -1.254 -3.935 1.590; H 1.279 -2.103 2.027; H 0.643 -1.292 3.468; H 0.441 -3.039 3.276"}}, {"species": "Si(OMe)3", "name": "trimethoxosilicon", "formula": "C3H9O3Si", "spin": "doublet", "⟨S²⟩_in_ωB97M-V": 0.751, "starts_relaxed": {"by the learned potential": 32, "by DFT, until clearly higher": 2}, "in_PBE0-D3(BJ)": {"bonds_to_the_centre": [{"ligand": "OMe", "count": 3, "distances_Å": {"Si–O": 1.635}, "bond_order": 0.82, "relaxed_force_constant_N_per_m": 456, "ligand's_intrinsic_charge_e": -0.45}], "angles_degrees": {"O–Si–O": [108]}, "centre's_charge_e": {"intrinsic": 1.34, "Bader": 2.45}, "centre's_intrinsic_spin_population": 0.73, "dipole_moment_D": 0.55, "highest_filled_level_eV": -5.62, "orbital_gap_eV": 3.81, "zero_point_energy_kJ_per_mol": 335.6, "entropy_at_298_K_J_per_mol_K": 427, "strongest_harmonic_infrared_bands_[cm⁻¹,km/mol]": [[823, 181], [1141, 726], [1209, 246], [3029, 204], [3098, 80]], "atoms_Å": "Si 0.000 0.000 0.000; C 1.445 -1.307 1.879; O 1.193 -0.985 0.527; H 1.682 -0.411 2.458; H 2.299 -1.983 1.908; H 0.588 -1.808 2.337; C 0.248 -0.805 -2.572; O 0.193 0.224 -1.608; H 0.373 -0.341 -3.551; H 1.093 -1.473 -2.386; H -0.674 -1.394 -2.581; C -0.594 2.602 0.453; O 0.165 1.447 0.743; H -0.453 2.915 -0.584; H -1.661 2.433 0.629; H -0.255 3.400 1.113"}}, {"species": "iPr-amd", "name": "the neutral radical of the N,N'-diisopropylacetamidinato ligand", "formula": "C8H17N2", "smiles": "CC([N]C(C)C)=NC(C)C", "spin": "doublet", "⟨S²⟩_in_ωB97M-V": 0.785}], "run_times": ["search over shapes, conformers and spins, with the learned potential OrbMol-v2, 3 runs (16 to 43 atoms): 38 to 746 s each on 4 vCPUs (AMD EPYC).", "PBE0-D3(BJ) relaxations and vibrations, in the DFT code (43 atoms): 1,147 s on 16 vCPUs (Intel Xeon).", "single points in four functionals, with PBE0's charges and bond orders, in the DFT code (43 atoms): 474 s on 16 vCPUs (AMD EPYC).", "PBE0-D3(BJ) relaxations and vibrations, in the DFT code, 2 runs (16 to 27 atoms): 60 to 157 s each on 8 vCPUs (AMD EPYC).", "single points in four functionals, with PBE0's charges and bond orders, in the DFT code, 2 runs (16 to 27 atoms): 38 to 99 s each on 8 vCPUs (AMD EPYC).", "CCSD(T) in a triple-zeta basis, and MP2 in a quadruple-zeta one, in the DFT code, 2 runs (27 to 43 atoms): 72 to 179 s each on one H200.", "CCSD(T) in a triple-zeta basis, and MP2 in a quadruple-zeta one, in the DFT code (16 atoms): 532 s on 16 vCPUs (AMD EPYC).", "PBE0-D3(BJ) single points of the two unrelaxed fragments, in the DFT code (27 atoms): 12 s on 16 vCPUs (AMD EPYC)."]}